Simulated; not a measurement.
{"material": "YIn₃ on BAs(001)", "family": "metallic compounds on III–V and II–VI semiconductors", "design": {"semiconductor": "BAs", "face": "(001)", "contact": "YIn3"}, "name": "YIn₃ on BAs(001)", "semiconductor": "BAs", "semiconductor_face": "(001)", "contact": "YIn3", "contact_structure": "relaxed from COD 1539399", "contact_space_group": "Pm-3m", "spin": "none, so any magnetic order is left out", "terminating_element": null, "segregated_element": null, "method": "Periodic cells of alternating semiconductor and contact, each with two interfaces and its own orientation of the contact, which takes the strain. The learned potential PET-MAD chose each cell's endings and arrangement. Our DFT code then relaxed all but the semiconductor's middle in r²SCAN (PAW, 480 eV). A barrier joins r²SCAN's Fermi level to the bulk's HSE06 band edges through the electrostatic potential in that middle, with spin–orbit coupling in the valence edge. It and the interface energy are means of the cell's two interfaces. The interface energy is against the bulk semiconductor and the strained contact, whose strain energy is the learned potential's, at the chemical potentials given, which are in the middle of any range that is left free, and against the pure element for any added atoms. That with no reservoir has each cell at the potentials that favour it least, of those that the two crystals allow. A relaxation has settled once its forces are under 0.12 eV/Å and the next step promises under 0.03 eV, or once they are under 0.35 eV/Å and two steps have gained under 0.03 eV.", "check_against_measurements": {"summary": "This method failed its comparison with measurements on such contacts. Against 47 published barriers of cleanly laid contacts on III–V crystals, nearly all pure metals and two on an antimony-covered face, it was 0.30 eV off (root mean square), and 0.19 eV too low on average. The difference between two contacts on one crystal was 0.22 eV off, which is worse than the 0.17 eV of predicting none, though the difference between two semiconductors under one metal did beat that. These compounds, the ordered alloys and interface energies are unchecked. So these values are this method's, and aren't known to be a real contact's.", "properties": {}}, "notes": ["arsenic's chemical potential is against its layers as r²SCAN relaxed them, which lie much further apart than in grey arsenic", "every interface is clean and at 0 K; the search lets the outer 3 to 4 Å of each crystal mix, which for a reactive metal can take up most or all of the contact, as that may be only 11 Å thick", "the search is short and can miss the lowest arrangement, and the barriers have no image lowering or band bending", "the k-mesh is shifted to leave out the zone's centre, so states at a band's very edge aren't sampled; a negative barrier means that the Fermi level lies in the band, and its size is rough", "VASP supplied the band edges' small steps from the k-mesh to the true extrema, and the spin–orbit shift"], "caution": "Some of these results are doubtful; see the notes after them.", "electron_barrier_eV": 0.95, "hole_barrier_eV": 0.81, "hse06_band_gap_eV": 1.76, "interface_energy_J_per_m2": 0.23, "interface_energy_with_no_reservoir_J_per_m2": 1.13, "values_are": "means over the cells", "cells_without_a_result": 0, "barrier_standard_error_eV": 0.14, "barrier_standard_error_is": "from the 0.14 eV by which such a contact's cells usually scatter", "chemical_potentials_against_the_elements_eV": {"B": -0.1, "As": -0.1, "Y": -1.08, "In": -0.36}, "cells": [{"contact_face": "(100)", "contact_strains_percent": [3.8, 3.8], "area_angstrom2": 45.8, "formula": "As37B32In17Y10", "electron_barrier_eV": 0.95, "hole_barrier_eV": 0.81, "interface_energy_J_per_m2": 0.23, "k_mesh": [4, 4, 1], "largest_force_eV_per_angstrom": 0.095, "relaxation_settled": true, "thickest_mixed_layer_angstrom": 2.2, "contact_atoms": 27, "contact_atoms_over_3.6_angstrom_from_the_semiconductors": 15, "structure_from_the_learned_potential": {"lattice_angstrom": [[6.769, 0.0, 0.0], [0.0, 6.769, 0.0], [0.078, -1.684, 37.056]], "species": ["In", "In", "In", "In", "Y", "Y", "Y", "As", "As", "As", "As", "B", "B", "B", "B", "As", "As", "As", "As", "B", "B", "B", "B", "As", "As", "As", "As", "B", "B", "B", "B", "As", "As", "As", "As", "B", "B", "B", "B", "As", "As", "As", "As", "B", "B", "B", "B", "As", "As", "As", "As", "B", "B", "B", "B", "As", "As", "As", "As", "B", "B", "B", "B", "As", "As", "As", "As", "B", "B", "B", "B", "As", "As", "As", "As", "Y", "Y", "In", "Y", "As", "In", "In", "In", "In", "In", "In", "Y", "Y", "In", "In", "In", "In", "In", "In", "Y", "Y"], "cartesian_positions_angstrom": [[6.789, 1.624, -12.982], [6.779, 5.151, -12.981], [3.354, 1.632, -12.978], [3.361, 5.14, -12.974], [5.086, 3.383, -10.915], [1.689, 6.77, -10.656], [5.074, 6.77, -10.442], [0.004, 4.915, -9.002], [3.381, 4.918, -9.003], [3.383, 1.847, -9.0], [0.007, 1.844, -8.999], [1.692, 5.04, -7.786], [1.694, 1.731, -7.782], [5.077, 5.079, -7.768], [5.079, 1.692, -7.765], [1.694, 0.001, -6.624], [5.078, 0.0, -6.58], [5.078, 3.387, -6.548], [1.693, 3.387, -6.535], [3.387, 3.386, -5.369], [3.379, 6.77, -5.402], [-0.002, 3.386, -5.369], [0.007, 6.77, -5.402], [3.384, 5.083, -4.188], [3.384, 1.689, -4.188], [0.002, 5.084, -4.188], [0.002, 1.689, -4.188], [5.077, 1.692, -2.992], [5.077, 5.077, -2.992], [1.692, 1.692, -2.992], [1.692, 5.077, -2.992], [5.077, 3.384, -1.795], [5.077, 6.769, -1.795], [1.692, 3.384, -1.795], [1.692, 6.769, -1.795], [0.0, 6.769, -0.598], [0.0, 3.384, -0.598], [3.384, 6.769, -0.598], [3.384, 3.384, -0.598], [0.0, 1.692, 0.598], [0.0, 5.077, 0.598], [3.384, 1.692, 0.598], [3.384, 5.077, 0.598], [1.692, 5.077, 1.795], [1.692, 1.692, 1.795], [5.077, 5.077, 1.795], [5.077, 1.692, 1.795], [1.692, 6.769, 2.992], [1.692, 3.384, 2.992], [5.077, 6.769, 2.992], [5.077, 3.384, 2.992], [3.377, 3.385, 4.186], [3.378, 6.766, 4.187], [0.006, 3.384, 4.187], [0.006, 6.766, 4.188], [3.376, 5.075, 5.387], [3.377, 1.692, 5.379], [0.007, 5.075, 5.387], [0.006, 1.692, 5.381], [5.074, 1.691, 6.554], [5.076, 5.074, 6.562], [1.692, 1.691, 6.596], [1.691, 5.076, 6.611], [5.074, 0.005, 7.719], [5.073, 3.376, 7.726], [1.691, 3.377, 7.812], [1.692, 0.006, 7.809], [6.731, 0.013, 8.971], [3.419, 0.007, 8.975], [6.73, 3.368, 8.981], [3.418, 3.373, 8.986], [6.558, 5.082, 10.149], [3.601, 5.081, 10.172], [3.62, 1.681, 10.209], [6.524, 1.683, 10.213], [1.686, 3.389, 11.408], [1.683, 6.756, 11.471], [5.155, 5.096, 12.735], [5.078, 1.704, 12.909], [1.805, 1.733, 13.623], [0.105, 6.694, 15.069], [0.091, 3.491, 15.086], [3.438, 3.518, 15.123], [3.424, 6.676, 15.112], [5.15, 5.092, 17.487], [1.761, 1.704, 17.305], [1.752, 5.092, 17.411], [5.154, 1.698, 17.285], [3.462, 0.057, 19.581], [0.051, 3.361, 19.582], [3.472, 3.359, 19.58], [0.06, 0.055, 19.587], [5.146, 5.087, 21.899], [1.766, 1.703, 21.925], [1.768, 5.083, 21.732], [5.153, 1.701, 21.833]]}, "structure_relaxed_in_r2scan": {"lattice_angstrom": [[6.769, 0.0, 0.0], [0.0, 6.769, 0.0], [0.077, -1.685, 36.922]], "species": ["In", "In", "In", "In", "Y", "Y", "Y", "As", "As", "As", "As", "B", "B", "B", "B", "As", "As", "As", "As", "B", "B", "B", "B", "As", "As", "As", "As", "B", "B", "B", "B", "As", "As", "As", "As", "B", "B", "B", "B", "As", "As", "As", "As", "B", "B", "B", "B", "As", "As", "As", "As", "B", "B", "B", "B", "As", "As", "As", "As", "B", "B", "B", "B", "As", "As", "As", "As", "B", "B", "B", "B", "As", "As", "As", "As", "Y", "Y", "In", "Y", "As", "In", "In", "In", "In", "In", "In", "Y", "Y", "In", "In", "In", "In", "In", "In", "Y", "Y"], "cartesian_positions_angstrom": [[6.75, 1.639, -13.011], [6.748, 5.137, -13.015], [3.41, 1.64, -13.006], [3.41, 5.133, -13.011], [5.089, 3.389, -10.846], [1.688, 6.764, -10.577], [5.073, 6.775, -10.433], [-0.012, 4.957, -9.019], [3.396, 4.954, -9.021], [3.395, 1.813, -9.021], [-0.011, 1.81, -9.019], [1.692, 5.042, -7.825], [1.692, 1.73, -7.824], [5.076, 5.088, -7.777], [5.076, 1.679, -7.778], [1.693, 0.0, -6.637], [5.076, -0.0, -6.574], [5.076, 3.384, -6.578], [1.692, 3.385, -6.58], [3.385, 3.384, -5.386], [3.375, 6.769, -5.401], [-0.001, 3.384, -5.386], [0.009, 6.769, -5.402], [3.38, 5.08, -4.193], [3.38, 1.689, -4.193], [0.005, 5.08, -4.194], [0.005, 1.688, -4.194], [5.077, 1.692, -2.992], [5.077, 5.077, -2.992], [1.692, 1.692, -2.992], [1.692, 5.077, -2.992], [5.077, 3.384, -1.795], [5.077, 6.769, -1.795], [1.692, 3.384, -1.795], [1.692, 6.769, -1.795], [0.0, 6.769, -0.598], [0.0, 3.384, -0.598], [3.384, 6.769, -0.598], [3.384, 3.384, -0.598], [0.0, 1.692, 0.598], [0.0, 5.077, 0.598], [3.384, 1.692, 0.598], [3.384, 5.077, 0.598], [1.692, 5.077, 1.795], [1.692, 1.692, 1.795], [5.077, 5.077, 1.795], [5.077, 1.692, 1.795], [1.692, 6.769, 2.992], [1.692, 3.384, 2.992], [5.077, 6.769, 2.992], [5.077, 3.384, 2.992], [3.381, 3.386, 4.196], [3.381, 6.768, 4.196], [0.002, 3.385, 4.195], [0.002, 6.768, 4.195], [3.378, 5.077, 5.402], [3.379, 1.692, 5.397], [0.003, 5.077, 5.399], [0.003, 1.692, 5.397], [5.074, 1.692, 6.588], [5.076, 5.077, 6.593], [1.69, 1.693, 6.607], [1.687, 5.077, 6.619], [5.074, 0.003, 7.784], [5.075, 3.381, 7.784], [1.688, 3.379, 7.823], [1.688, 0.006, 7.825], [6.736, 0.017, 9.018], [3.408, 0.012, 9.014], [6.739, 3.37, 9.016], [3.407, 3.374, 9.01], [6.656, 5.077, 10.199], [3.48, 5.075, 10.209], [3.552, 1.695, 10.241], [6.572, 1.695, 10.259], [1.676, 3.37, 11.497], [1.679, 6.789, 11.493], [5.1, 5.115, 12.562], [5.032, 1.702, 12.806], [1.891, 1.703, 13.702], [0.082, 6.654, 14.928], [0.072, 3.526, 14.919], [3.528, 3.559, 15.03], [3.526, 6.635, 15.045], [5.182, 5.086, 17.399], [1.784, 1.706, 17.064], [1.767, 5.09, 17.363], [5.194, 1.708, 17.222], [3.461, 0.06, 19.519], [0.098, 3.345, 19.526], [3.459, 3.348, 19.517], [0.096, 0.063, 19.527], [5.16, 5.09, 21.73], [1.777, 1.702, 21.944], [1.778, 5.088, 21.635], [5.155, 1.704, 21.663]]}}], "notes_on_the_results": {"notes": ["in cell 1 the two interfaces together are rich in the semiconductor's anions, as the search could choose among a face's endings and add atoms; a real contact with fewer to draw on could have another barrier", "in its cell the two crystals have mixed, so the interface isn't abrupt: the barrier there is that of the mixed layer found, and not of the contact's own crystal and face, and the interface energy includes the heat of that reaction, as far as this thin cell and short search let it go", "the search could add or remove atoms at the chemical potentials given, as if from a reservoir, and the interface energy includes what that gained; had the two crystals been their only source, with pure elements left over, the same cells would give 1.13 J/m², or less if those elements reacted in turn"]}, "run_times": ["structure search with the learned potential PET-MAD (96 atoms): 746 s on 16 vCPUs (AMD EPYC).", "r²SCAN relaxation in our DFT code (96 atoms): 116 s on 16 vCPUs (Intel Xeon).", "r²SCAN single point in our DFT code (96 atoms): 204 s on 16 vCPUs (AMD EPYC)."]}